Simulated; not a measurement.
{"formula": "CsBiF6", "space_group": "R-3", "property": "effective masses", "method": {"name": "r²SCAN without spin–orbit coupling or phonons, as the bare bands' conductivity masses, averaged over each edge's carriers at 300 K", "program": "The DFT code and BoltzTraP2 26.3.1", "known_error": "We have no test on bands as narrow as its holes', whose masses depend strongly on the functional, and whose real carriers often hop as small polarons, while in our tests the electrons' masses of 12 semiconductors were 8% off HSE06's."}, "notes": ["A carrier's mass is the harmonic mean over directions.", "The distance to the next band is the least at one k-point, among the states within 0.1 eV of the edge.", "Coordinates of k are in the reciprocal axes of the conventional cell.", "The remaining notes are on the crystal's structure and ground state.", "The gap of a halide in r²SCAN is typically 25 to 35% too narrow, by our tests."], "values": {"electron_mass_mₑ": 1.4, "electron_masses_by_direction_mₑ": {"in the ab plane": 1.3, "along c": 1.7}, "electron_density_of_states_mass_mₑ": 1.3, "effective_density_of_conduction_states_at_300_K_per_cm3": 3.8e+19, "conduction_bottom_at": "Γ", "distance_to_the_next_conduction_band_eV": "over 5", "hole_mass_mₑ": 20, "hole_masses_by_direction_mₑ": {"in the ab plane": 16, "along c": 40}, "hole_density_of_states_mass_mₑ": 30, "effective_density_of_valence_states_at_300_K_per_cm3": 4.1e+21, "valence_top_at": "zone-boundary point k = (0.5, 0, 0.5)", "distance_to_the_next_valence_band_eV": 0.0}, "structure": {"cell": {"a": 7.975, "c": 8.173}, "sites": [["Cs", "3a", 0, 0, 0], ["Bi", "3b", 0, 0, 0.5], ["F", "18f", 0.0503, 0.2229, 0.6456]], "relaxed_in": "r²SCAN", "starting_structure": "a measured one from the Crystallography Open Database"}, "ground_state": {"method": "r²SCAN", "program": "dft", "energy_above_hull_meV_per_atom": 0, "magnetic_order": "none"}, "notes_on_the_results": {"notes": ["Electrons, whose edge lies at Γ: 1.33 mₑ in the ab plane and 1.67 along c, with a harmonic mean of 1.42. Their density-of-states mass, with all bands and valleys, is 1.33 mₑ. At the edge's own wavevector, the next band lies 6.56 eV higher. Among the states within 0.1 eV of the edge, that vertical distance falls to about 6.28 eV."]}, "run_times": {"this_property": ["r²SCAN single point with band energies, 2 runs (8 atoms, 81 k-points): 7 s (bands at 59 k-points) and 11 s (bands at 62 k-points) on 4 vCPUs (AMD EPYC).", "r²SCAN single point with band energies, 3 runs (8 atoms, 81 k-points): from 6 s (bands at 298 k-points) to 11 s (bands at 320 k-points) on 16 vCPUs (AMD EPYC), summing to 27 s.", "BoltzTraP2, band interpolation and Boltzmann transport (8 atoms, 8 bands, 379 irreducible k-points): 5 s on 4 vCPUs (AMD EPYC).", "Together these used 8.7 vCPU-minutes."]}}